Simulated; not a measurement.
{"formula": "Sr3Ti2O7", "space_group": "I4/mmm", "property": "the band gap as a Kohn–Sham gap plus an explicit derivative discontinuity", "method": {"name": "the GLLB-SC potential, starting from the crystal as relaxed in r²SCAN", "program": "GPAW 26.7.0", "run_in": "GLLB-SC", "in_general": "Kuisma and colleagues' potential (2010) models exact exchange, and jumps when an electron is added. It runs self-consistently on the ground state's structure, in any antiferromagnetic order, without spin–orbit coupling. Against measured gaps (Tran and Blaha's list, 2017), at measured cells, ours err by 0.35 eV without bias for 29 common s–p semiconductors. They average 0.8 eV too high for 19 wide-gap insulators, and 0.9 too low for four copper(I) compounds. GPAW gives the levels and the discontinuity, and our own scripts find the band edges. Any check in JDFTx uses pseudopotentials from an atomic solver of our own, since it can't read GPAW's files."}, "values": {"band_gap_in_GLLB-SC_in_eV": 4.02, "excess_of_the_least_direct_gap_over_the_band_gap_in_GLLB-SC_in_eV": 0.2}, "structure": {"cell": {"a": 3.902, "c": 20.343}, "sites": [["Sr", "2a", 0, 0, 0], ["Sr", "4e", 0, 0, 0.1843], ["Ti", "4e", 0, 0, 0.4024], ["O", "2b", 0, 0, 0.5], ["O", "4e", 0, 0, 0.3064], ["O", "8g", 0, 0.5, 0.0961]], "relaxed_in": "r²SCAN", "starting_structure": "a measured one from the Crystallography Open Database"}, "notes_on_the_results": {"notes": ["Band gap in GLLB-SC, by GPAW, on the structure that r²SCAN gave: 4.02 eV, indirect, from the zone-boundary point k = (0.5, 0.5, 0) to Γ. The least direct gap is 4.22 eV, at Γ. Here k is in the reciprocal axes of the conventional cell.", "The Kohn–Sham levels lie 3.18 eV apart, and the derivative discontinuity raises the empty ones by 0.83 eV.", "Band gap in r²SCAN itself, by our DFT code in the ground state: 2.35 eV, indirect, from the zone-boundary point k = (0.5, 0.5, 0) to Γ."]}, "run_times": {"this_calculation": ["GPAW, GLLB-SC ground state and band-edge search (12 atoms, 64 k-points): 9.0 min on 16 vCPUs (Intel Xeon)."]}}